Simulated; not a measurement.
{"formula": "VO(HPO4)·4H2O", "space_group": "P-1", "property": "effective masses", "method": {"name": "r²SCAN+U+rVV10 without spin–orbit coupling or phonons, as the bare bands' conductivity masses, averaged over each edge's carriers at 300 K", "program": "The DFT code and BoltzTraP2 26.3.1"}, "notes": ["A carrier's mass is the harmonic mean over directions.", "The distance to the next band is the least at one k-point, among the states within 0.1 eV of the edge.", "A density-of-states mass is that of one band with both spins which would hold as many carriers.", "The moments are held in their order, which a real crystal may have lost at 300 K. Another order, even of nearly the same energy, can halve or double a heavy mass.", "Values are capped at 50 mₑ. A heavier mass is only rough, and the interpolation's noise can make it far too light.", "These masses can depend strongly on the U, and with the same U two codes differed by a quarter in one of our tests. Real carriers in such a crystal may hop as small polarons, which are left out.", "Coordinates of k are in the reciprocal axes of the conventional cell.", "The remaining notes are on the crystal's structure and ground state.", "r²SCAN+U+rVV10 can choose the wrong magnetic order, or give one to a crystal that really has none.", "A U can give moments to a compound with one d electron that really has none, as it does the metal SrVO₃, and VO₂, whose ions really pair."], "caution": "Some of these results are doubtful; see the notes after them.", "structure": {"cell": {"a": 6.358, "b": 8.758, "c": 13.073, "alpha": 79.9, "beta": 76.72, "gamma": 71.4}, "sites": [["V", "2i", 0.146, 0.4947, 0.1979], ["V", "2i", 0.2458, 0.8788, 0.6915], ["H", "2i", 0, 0.2472, 0.4393], ["H", "2i", 0.0588, 0.1818, 0.6153], ["H", "2i", 0.0759, 0.1765, 0.7365], ["H", "2i", 0.0785, 0.2384, 0.8981], ["H", "2i", 0.1825, 0.2214, 0.0573], ["H", "2i", 0.1562, 0.6094, 0.4952], ["H", "2i", 0.177, 0.5239, 0.9586], ["H", "2i", 0.1594, 0.7794, 0.1029], ["H", "2i", 0.2215, 0.8629, 0.4854], ["H", "2i", 0.2012, 0.3587, 0.5115], ["H", "2i", 0.2499, 0.0605, 1.0047], ["H", "2i", 0.3131, 0.8401, 0.9377], ["H", "2i", 0.3611, 0.989, 0.461], ["H", "2i", 0.4011, 0.4352, -0.0071], ["H", "2i", 0.3935, 0.3627, 0.6257], ["H", "2i", 0.4379, 0.8588, 0.2456], ["H", "2i", 0.432, 0.3809, 0.4494], ["H", "2i", 0.4825, 0.8347, 0.0123], ["P", "2i", 0.2829, 0.1166, 0.2672], ["P", "2i", 0.3753, 0.4993, 0.7558], ["O", "2i", 0.0343, 0.7389, 0.1493], ["O", "2i", 0.0529, 0.7207, 0.4889], ["O", "2i", 0.0515, 0.1197, 0.335], ["O", "2i", 0.0786, 0.4969, 0.3227], ["O", "2i", 0.149, 0.1262, 0.6705], ["O", "2i", 0.1469, 0.5127, 0.8304], ["O", "2i", 0.2032, 0.865, 0.8179], ["O", "2i", 0.2349, 0.178, 0.9892], ["O", "2i", 0.2504, 0.5003, 0.0203], ["O", "2i", 0.2738, 0.2587, 0.181], ["O", "2i", 0.3047, 0.9131, 0.5166], ["O", "2i", 0.3161, 0.4101, 0.5127], ["O", "2i", 0.3223, 0.8561, 0.0087], ["O", "2i", 0.3651, 0.6432, 0.6696], ["O", "2i", 0.3794, 0.9631, 0.2042], ["O", "2i", 0.4358, 0.1087, 0.3441], ["O", "2i", 0.4475, 0.343, 0.6952], ["O", "2i", 0.4504, 0.5274, 0.1756]], "relaxed_in": "r²SCAN+U+rVV10 (U = 1 eV on V)", "starting_structure": "a calculated one from the Materials Project"}, "values": {"electron_mass_mₑ": "over 50", "electron_masses_by_direction_mₑ": {"at 5° from a": 37, "at 6° from the normal to the ac plane": "over 50", "at 3° from the normal to the ab plane": "over 50"}, "electron_density_of_states_mass_mₑ": 17, "effective_density_of_conduction_states_at_300_K_per_cm3": 1.8e+21, "conduction_bottom_at": "zone-boundary point k = (0, 0.5, 0)", "distance_to_the_next_conduction_band_of_its_spin_eV": 0.0, "distance_to_the_conduction_bottom_of_the_other_spin_eV": 0.75, "hole_mass_mₑ": 7.3, "hole_masses_by_direction_mₑ": {"along a": 2.5, "at 27° from [01−1]": "over 50", "at 4° from [1−1−1]": "over 50"}, "hole_density_of_states_mass_mₑ": 6.7, "effective_density_of_valence_states_at_300_K_per_cm3": 4.4e+20, "valence_top_at": "Γ", "distance_to_the_next_valence_band_of_its_spin_eV": 0.0, "distance_to_the_valence_top_of_the_other_spin_eV": 1.7}, "ground_state": {"method": "r²SCAN+U+rVV10", "program": "dft", "energy_above_hull_meV_per_atom": 3, "magnetic_order": "ferromagnetic", "kind_of_order_is_decided_in_this_method": false}, "notes_on_the_results": {"notes": ["Electrons, whose edge lies at the zone-boundary point k = (0, 0.5, 0): 37.4 mₑ at 5° from a, 69 at 6° from the normal to the ac plane and 310 at 3° from the normal to the ab plane, with a harmonic mean of 68. Their density-of-states mass, that of one band with both spins which would hold as many carriers as all their valleys do, is 17.1 mₑ. At the edge's own wavevector, the next band of its spin lies 0.01 eV higher. Among the states within 0.1 eV of the edge, that vertical distance falls to zero. The other spin's edge lies about 0.75 eV higher.", "Holes, whose edge lies at Γ: 2.52 mₑ along a, 100 at 27° from [01−1] and 270 at 4° from [1−1−1], with a harmonic mean of 7.30. Their density-of-states mass, that of one band with both spins which would hold as many carriers as all their valleys do, is 6.71 mₑ. At the edge's own wavevector, the next band of its spin lies 0.01 eV lower. Among the states within 0.1 eV of the edge, that vertical distance falls to zero. The other spin's edge lies about 1.70 eV lower.", "HSE06 puts the conduction bottom at zone-boundary point k = (0.5, 0.5, 0), so the electrons' masses may differ from these.", "The gap of these bands, 2.34 eV, is well under HSE06's, 4.05, but HSE06 can overstate the gaps of such compounds, so either may be the nearer.", "The remaining notes are on the crystal's structure and ground state.", "The magnetic order is undecided, since the lowest states are too close to rank with confidence."], "on_the_method": {"known_error": "We have no test on magnets or on bands as narrow as its electrons' and holes', whose masses depend strongly on the functional and the U, and whose real carriers often hop as small polarons."}}, "run_times": {"this_property": ["r²SCAN+U+rVV10 single point with band energies, 5 runs (80 atoms, 72 k-points, spin-polarised): from 2.2 min (bands at 1 k-point) to 6.3 min (bands at 320 k-points) on 16 vCPUs (Intel Xeon), summing to 21 min.", "BoltzTraP2, band interpolation and Boltzmann transport (80 atoms, 12 bands, 211 irreducible k-points): 4 s on 4 vCPUs (AMD EPYC).", "Together these used 5.7 vCPU-hours."]}}